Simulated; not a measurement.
{"property": "charge levels of a point defect", "host": "zinc-blende ZnS", "formula": "ZnS", "space_group": "F-43m", "defect": "a vacancy of S", "symbol": "v_S", "method": "The defects' values and the gaps are calculated by DFT, and not measured. The main ones are the hybrid HSE06's, with r²SCAN's beside them where those were obtained. The program is the DFT code, a plane-wave PAW code, at 420 eV, with one mean-value k-point in each supercell. In every functional the cell is held at r²SCAN's lattice, and the host's sites and the distances between them are r²SCAN's. At each charge r²SCAN relaxed many starts in the small cell (sites, bonds made or broken, spins and random moves), and the best of those in the main cell. HSE06 then relaxed the best few at the charges that might be stable, with further starts where a carrier might settle on one atom. Charged cells have Kumagai and Oba's correction (Phys. Rev. B 89, 195205), by our own code, with the static permittivity. Band edges are the perfect crystal's in the same functional, a hybrid's from a coarse mesh plus r²SCAN's change to a fine one, and they aren't shifted to the measured gap. As a check of the size, r²SCAN's lowest structures were relaxed again in the large cell. There is no spin–orbit coupling, dispersion term or vibrational energy. Each run's spin is collinear and fixed. Open shells with no net spin were tried only on dangling bonds in a covalent crystal, or where some moments had turned over by themselves. Holes on separate anions were mostly tried only with parallel spins, so their net spin is undecided.", "known_error": "Against 60 measured levels of pairs, most of them in Si and none a deep one in an oxide, this method's HSE06 missed by 0.09 eV on average and by at most 0.42, so close levels or spins may be in the wrong order, and 14 of the 60 came out metastable or at or beyond a band's edge. Against 18 measured binding energies HSE06 missed by 0.21 eV on average and by at most 0.74, nearly always binding too strongly. Other functionals' values weren't checked against measurements. Levels in wide-gap oxides and nitrides are probably less sure, since they move with the share of exact exchange. The large cell moved about 95% of r²SCAN's levels and bindings by 0.09 eV or less, though it tends to move a layered host's further. Searching 61 defects again, with three times the random moves, found a lower state in HSE06 for 5 of them, by 0.2 to 0.5 eV, and at 7 of 183 stable charges.", "definitions": "Each charge has the lowest sites, shape and spin that were found for it, so a level may join states on unlike sites. Levels are thermodynamic. Stable charges, structures and unlabelled values are HSE06's. A level at or just beyond an edge is of a localised state, and may lie inside the real gap, above all where HSE06's is too narrow. Another functional's values are for the same charges, from its own valence band, and may lie outside its own gap. They're left out where no such state was obtained in it, or its lowest isn't counted. A state isn't counted if a carrier has over 30% of its weight spread on the far half of the atoms, so shallow, hydrogen-like levels are missing, and such a donor or acceptor shows as charged across the gap. Nor is one in which the host breaks down at an extreme charge, by joining its anions with more holes than the parts bring or by further atoms leaving their sites, though most that have a milder charge's shape do count, as do most pairs with v_O at +2. Such states weren't searched in full. A state's energy is its cell's less the perfect cell's, with its electrons exchanged at the valence band's top and no reservoir for its atoms. Its nearest atoms are in Å from its middle. An atom's moment is the spin in its share of the cell, which can be a neighbour's dangling bond's. A small v is a vacancy.", "notes_with_values_in_HSE06_unless_they_name_another_method": [], "band_gap_eV": {"HSE06": 3.37, "r2SCAN": 2.7}, "stable_charges_in_HSE06": [2, 0, -1, -2], "charge_transition_levels": [{"transition": "(+2/0)", "above_valence_band_eV": {"HSE06": 1.62, "r2SCAN": 1.17, "r2SCAN_in_the_large_cell": 1.16}, "below_conduction_band_in_HSE06_eV": 1.75}, {"transition": "(0/-1)", "above_valence_band_eV": {"HSE06": 3.1, "r2SCAN": 2.51, "r2SCAN_in_the_large_cell": 2.51}, "below_conduction_band_in_HSE06_eV": 0.27}, {"transition": "(-1/-2)", "above_valence_band_eV": {"HSE06": 3.14, "r2SCAN": 2.54, "r2SCAN_in_the_large_cell": 2.55}, "below_conduction_band_in_HSE06_eV": 0.24}], "levels_of_metastable_charges_between": [{"transition": "(+2/+1)", "above_valence_band_eV": {"HSE06": 2.04, "r2SCAN": 1.58, "r2SCAN_in_the_large_cell": 1.58}, "below_conduction_band_in_HSE06_eV": 1.34}, {"transition": "(+1/0)", "above_valence_band_eV": {"HSE06": 1.2, "r2SCAN": 0.76, "r2SCAN_in_the_large_cell": 0.75}, "below_conduction_band_in_HSE06_eV": 2.17}], "states": [{"method": "HSE06", "charge": 2, "stable_for_fermi_levels_eV": [0.0, 1.62], "net_spin_μB": 0, "structure": "A 4-fold site of S is empty.", "energy_eV": {"HSE06": 903.055}, "of_which_Kumagai_Oba_correction_eV": 0.46, "nearest_atoms": ["Zn -1.68 -1.68 -1.68", "Zn 1.68 1.68 -1.68", "Zn 1.68 -1.68 1.68", "Zn -1.68 1.68 1.68"]}, {"method": "HSE06", "charge": 1, "stable_for_fermi_levels_eV": null, "net_spin_μB": 1, "structure": "A 4-fold site of S is empty. Its largest moments, in μB, are 0.19 on Zn, 0.18 on Zn, 0.18 on Zn and 0.16 on Zn.", "energy_eV": {"HSE06": 905.091}, "of_which_Kumagai_Oba_correction_eV": 0.091}, {"method": "HSE06", "charge": 0, "stable_for_fermi_levels_eV": [1.62, 3.1], "net_spin_μB": 0, "structure": "A 4-fold site of S is empty.", "energy_eV": {"HSE06": 906.295}, "of_which_Kumagai_Oba_correction_eV": 0, "nearest_atoms": ["Zn -1.11 -1.11 -0.98", "Zn 0.98 -1.11 1.11", "Zn -1.11 0.98 1.11", "Zn 1.50 1.50 -1.50"]}, {"method": "HSE06", "charge": -1, "stable_for_fermi_levels_eV": [3.1, 3.14], "net_spin_μB": 1, "structure": "A 4-fold site of S is empty. Of the host's other atoms, these have drawn together: Zn–Zn from 3.81 to 2.70 Å and Zn–Zn from 3.81 to 2.71 Å. Its largest moments, in μB, are 0.16 on Zn, 0.16 on Zn, 0.16 on Zn and 0.15 on Zn.", "energy_eV": {"HSE06": 909.399}, "of_which_Kumagai_Oba_correction_eV": 0.184, "nearest_atoms": ["Zn -0.95 -0.95 -1.27", "Zn 0.95 -0.96 1.28", "Zn -0.96 0.95 1.28", "Zn 0.97 0.97 -1.29"]}, {"method": "HSE06", "charge": -2, "stable_for_fermi_levels_eV": [3.14, 3.37], "net_spin_μB": 0, "structure": "A 4-fold site of S is empty. Of the host's other atoms, these have drawn together: Zn–Zn from 3.81 to 2.45 Å and Zn–Zn from 3.81 to 2.45 Å.", "energy_eV": {"HSE06": 912.536}, "of_which_Kumagai_Oba_correction_eV": 0.65, "nearest_atoms": ["Zn -0.85 -0.85 -1.42", "Zn -0.87 0.86 1.42", "Zn 0.86 -0.87 1.42", "Zn 0.88 0.88 -1.42"]}], "search": {"charges_tried": [-4, -3, -2, -1, 0, 1, 2, 3, 4], "r2SCAN_relaxations_in_the_small_cell": 480, "r2SCAN_relaxations_in_the_main_cell": 44, "HSE06_relaxations": 12}, "host_crystal": {"lattice": "relaxed in r²SCAN", "primitive_cell_Å": ["2.6945 -2.6945 0.0000", "-2.6945 0.0000 -2.6945", "2.6945 2.6945 0.0000"], "atoms_Å": ["Zn 0.0000 0.0000 0.0000", "S 1.3472 -1.3472 -1.3472"], "static_permittivity_in_r2SCAN_xx_yy_zz": [8.5, 8.5, 8.5], "supercells": {"small": {"atoms": 64, "nearest_image_Å": 10.8}, "main": {"atoms": 216, "nearest_image_Å": 16.2, "matrix": [[-3, 0, 3], [-3, 0, -3], [-3, -6, -3]], "k_point": [0.23, -0.23, -0.25]}, "large": {"atoms": 512, "nearest_image_Å": 21.6}}}, "run_times": ["search of many r²SCAN relaxations, four at a time, in the small cell, 9 runs (63 atoms): 687 to 1,388 s each on 16 vCPUs (AMD EPYC).", "r²SCAN relaxation, in the main cell, 45 runs: 4 to 13 s each on one H100.", "HSE06 band edges, in the primitive cell (2 atoms): 10 s on 32 vCPUs (AMD EPYC).", "r²SCAN band edges, in the primitive cell, 2 runs (2 atoms): 5 to 21 s each on 32 vCPUs (AMD EPYC).", "HSE06 relaxation, in the main cell, 13 runs: 10 to 28 s each on one H100.", "r²SCAN relaxation, in the large cell, 6 runs: 10 to 32 s each on one H100."]}